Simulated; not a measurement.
{"series": "The (10-13)[1-210] symmetric tilt boundary in hcp crystals", "what_changes": "the crystal", "about": "These values are gathered from the members' own records, and the series may have further members that aren't given here. A pair of members is compared in the methods that have both. The methods disagree on it if two put it in opposite orders, each by more than any stated margin, and it's otherwise too close to tell if one is within that margin. Signs are counted likewise. A percentage is null where the mean size is within the margin. Agreement between methods doesn't show that they're right.", "quantities": [{"quantity": "the boundary's energy, in J/m²", "methods_and_checks": [{"for": ["Co"], "about": "DFT at 0 K in the DFT code, on the lowest form that a search with potentials found, but for any that was set aside. The parted faces keep the boundary's repeat, with no larger reconstruction, and may keep part of the boundary. This sort missed its lab check, of clean boundaries in metals. The median of three of our higher-energy boundaries stood for a polycrystal. The energies were measured hot, and ours are at 0 K. Works of separation are unchecked."}, {"for": ["Hf", "Os", "Re", "Ru", "Zr"], "about": "DFT at 0 K in the DFT code, on the lowest form that a search with potentials found, but for any that was set aside. r²SCAN relaxed it, and PBEsol and RPBE are single points, scaled to their own bulk volumes. The parted faces keep the boundary's repeat, with no larger reconstruction, and may keep part of the boundary. This sort missed its lab check, of clean boundaries in metals. The median of three of our higher-energy boundaries stood for a polycrystal. The energies were measured hot, and ours are at 0 K. Works of separation are unchecked."}], "members": [{"member": "Co"}, {"member": "Hf", "r²SCAN": 0.416, "PBEsol": 0.384, "RPBE": 0.355}, {"member": "Os", "r²SCAN": 0.932, "PBEsol": 0.952, "RPBE": 0.852}, {"member": "Re", "r²SCAN": 0.571, "PBEsol": 0.597, "RPBE": 0.541}, {"member": "Ru", "r²SCAN": 0.772, "PBEsol": 0.802, "RPBE": 0.698}, {"member": "Zr", "note": "In our r²SCAN single points the ω phase lies about 15 meV an atom below hcp, so an ω-like core would be favoured. With all its atoms free, the cleaved cell's thin grains or its second boundary changed, and r²SCAN's work of separation was 3.16 J/m². So the half of it around that boundary was held, which can leave the work a few per cent high.", "r²SCAN": 0.324, "PBEsol": 0.251, "RPBE": 0.284}]}, {"quantity": "the work of separation, in J/m²", "methods_and_checks": [{"for": ["Co"], "about": "DFT at 0 K in the DFT code, on the lowest form that a search with potentials found, but for any that was set aside. The parted faces keep the boundary's repeat, with no larger reconstruction, and may keep part of the boundary. This sort missed its lab check, of clean boundaries in metals. The median of three of our higher-energy boundaries stood for a polycrystal. The energies were measured hot, and ours are at 0 K. Works of separation are unchecked."}, {"for": ["Hf", "Os", "Re", "Ru", "Zr"], "about": "DFT at 0 K in the DFT code, on the lowest form that a search with potentials found, but for any that was set aside. r²SCAN relaxed it, and PBEsol and RPBE are single points, scaled to their own bulk volumes. The parted faces keep the boundary's repeat, with no larger reconstruction, and may keep part of the boundary. This sort missed its lab check, of clean boundaries in metals. The median of three of our higher-energy boundaries stood for a polycrystal. The energies were measured hot, and ours are at 0 K. Works of separation are unchecked."}], "members": [{"member": "Co"}, {"member": "Hf", "r²SCAN": 3.75, "PBEsol": 3.77, "RPBE": 3.19}, {"member": "Os", "r²SCAN": 6.88, "PBEsol": 7.29, "RPBE": 5.97}, {"member": "Re", "r²SCAN": 6.36, "PBEsol": 6.79, "RPBE": 5.62}, {"member": "Ru", "r²SCAN": 5.85, "PBEsol": 6.3, "RPBE": 4.96}, {"member": "Zr", "note": "In our r²SCAN single points the ω phase lies about 15 meV an atom below hcp, so an ω-like core would be favoured. With all its atoms free, the cleaved cell's thin grains or its second boundary changed, and r²SCAN's work of separation was 3.16 J/m². So the half of it around that boundary was held, which can leave the work a few per cent high.", "r²SCAN": 3.41, "PBEsol": 3.6, "RPBE": 2.99}]}, {"quantity": "the excess volume, in Å³/Å²", "methods_and_checks": [{"for": ["Co"], "about": "DFT at 0 K in the DFT code, on the lowest form that a search with potentials found, but for any that was set aside. The parted faces keep the boundary's repeat, with no larger reconstruction, and may keep part of the boundary. This sort missed its lab check, of clean boundaries in metals. The median of three of our higher-energy boundaries stood for a polycrystal. The energies were measured hot, and ours are at 0 K. Works of separation are unchecked."}, {"for": ["Hf", "Os", "Re", "Ru", "Zr"], "about": "DFT at 0 K in the DFT code, on the lowest form that a search with potentials found, but for any that was set aside. r²SCAN relaxed it, and PBEsol and RPBE are single points, scaled to their own bulk volumes. The parted faces keep the boundary's repeat, with no larger reconstruction, and may keep part of the boundary. This sort missed its lab check, of clean boundaries in metals. The median of three of our higher-energy boundaries stood for a polycrystal. The energies were measured hot, and ours are at 0 K. Works of separation are unchecked."}], "members": [{"member": "Co"}, {"member": "Hf", "r²SCAN": 0.19}, {"member": "Os", "r²SCAN": 0.12}, {"member": "Re", "r²SCAN": 0.07}, {"member": "Ru", "r²SCAN": 0.11}, {"member": "Zr", "note": "In our r²SCAN single points the ω phase lies about 15 meV an atom below hcp, so an ω-like core would be favoured. With all its atoms free, the cleaved cell's thin grains or its second boundary changed, and r²SCAN's work of separation was 3.16 J/m². So the half of it around that boundary was held, which can leave the work a few per cent high.", "r²SCAN": 0.0}]}]}